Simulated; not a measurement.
{"formula": "Ta2RuPtSn2", "space_group": "I-42d", "property": "lattice thermal conductivity", "of": {"temperature_K": 300}, "method": {"name": "the phonons' Boltzmann equation with three-phonon, four-phonon and isotope scattering, and wave-like tunnelling between branches, on forces from r²SCAN", "program": "The DFT code, phono3py 4.13 and FourPhonon 1.3, with our own scripts for the force constants", "known_error": "In our test of r²SCAN near 300 K on 44 crystals that are bonded in three dimensions, it lay typically 13% above single crystals' measured values and 50% above polycrystals', and one in ten was off by a factor of 2."}, "notes": ["The conductivity is a mean over directions, for the perfect lattice as it is at 0 K, whether or not that survives to this temperature.", "The force constants were fitted to the forces in 118 randomly displaced supercells, with Born charges found by perturbation theory with r²SCAN.", "The strongest bonds set the cubic forces' share, which says little of a loosely held atom.", "The carriers' medians are weighted by the heat that each mode carries, and that of the free path needn't be the product of the other two. These medians follow whichever modes still carry the heat, so more scattering can raise them.", "Branches are counted from the lowest at each wavevector.", "The phonons' mesh has 810 wavevectors, and a listed mode's share of the heat is that of all its equivalent wavevectors together. The modes nearest Γ also stand for the longer waves that the mesh misses, so their shares, and those of the lowest frequencies, depend on the mesh.", "Tunnelling between branches is in the conductivity, and is left out of the shares of the heat and of the medians.", "The crystal is taken as perfectly ordered, and any mixing of its elements on one kind of site, as in a solid solution, would usually lower the conductivity, and greatly if their masses differ widely.", "Wavevectors q are in the reciprocal axes of the conventional cell.", "The values leave out spin–orbit coupling.", "The remaining notes are on the crystal's structure and ground state.", "In an intermetallic compound, boride, carbide or silicide of a transition metal, the gap in r²SCAN can be too wide as well as too narrow."], "structure": {"cell": {"a": 6.205, "c": 12.374}, "sites": [["Ta", "8d", 0.2424, 0.25, 0.125], ["Ru", "4a", 0, 0, 0], ["Pt", "4b", 0, 0, 0.5], ["Sn", "8d", 0.7547, 0.25, 0.125]], "relaxed_in": "r²SCAN", "starting_structure": "a calculated one from the Open Quantum Materials Database"}, "values": {"conductivity_W_per_m_K": 12, "conductivity_by_axis_W_per_m_K": {"a": 12, "b": 12, "c": 12}, "isotopically_pure_conductivity_W_per_m_K": 12, "conductivity_in_100_nm_grains_W_per_m_K": 6.3, "conductivity_by_axis_within_one_100_nm_grain_W_per_m_K": {"a": 6.6, "b": 6.6, "c": 5.8}, "frequency_below_which_heat_is_carried_in_100_nm_grains_cm-1": {"50%": 72, "90%": 136}, "percent_of_heat_by_the_lowest_three_branches_in_100_nm_grains": 64, "lattice_thermal_diffusivity_mm2_per_s": 6.1, "isochoric_heat_capacity_MJ_per_m3_K": 1.98, "heat_carriers": {"median_free_path_nm": 87, "median_speed_km_per_s": 2.4, "median_lifetime_ps": 30, "percent_of_heat_capacity_that_carries_half_the_heat": 1.3}, "frequency_below_which_heat_is_carried_cm-1": {"50%": 55, "90%": 122}, "percent_of_heat_by_frequency_cm-1": {"0 to 20": 8, "20 to 40": 24, "40 to 60": 23, "60 to 80": 19, "80 to 100": 11, "100 to 120": 5, "120 to 140": 6, "over 140": 5}, "percent_of_heat_by_branch": {"1": 26, "2": 22, "3": 30, "4": 3, "5": 2, "6": 1, "7 to 36": 16}, "modes_that_carry_the_most_heat": [{"branch": 3, "at": "q = (1/9, 0, 1/5)", "equivalent_wavevectors": 8, "frequency_cm-1": 38, "speed_km_per_s": 4.6, "lifetime_ps": 80, "percent_of_heat": 3.9}, {"branch": 3, "at": "q = (1/9, 0, 0)", "equivalent_wavevectors": 4, "frequency_cm-1": 28, "speed_km_per_s": 4.6, "lifetime_ps": 130, "percent_of_heat": 3.9}, {"branch": 3, "at": "q = (0, 0, 1/5)", "equivalent_wavevectors": 2, "frequency_cm-1": 25, "speed_km_per_s": 4.6, "lifetime_ps": 190, "percent_of_heat": 2.4}, {"branch": 1, "at": "q = (1/9, 0, 1/5)", "equivalent_wavevectors": 8, "frequency_cm-1": 19, "speed_km_per_s": 2.4, "lifetime_ps": 180, "percent_of_heat": 2.3}, {"branch": 3, "at": "q = (1/9, 1/9, 1/5)", "equivalent_wavevectors": 8, "frequency_cm-1": 48, "speed_km_per_s": 4.6, "lifetime_ps": 50, "percent_of_heat": 2.2}, {"branch": 2, "at": "q = (1/9, 0, 1/5)", "equivalent_wavevectors": 8, "frequency_cm-1": 20, "speed_km_per_s": 2.5, "lifetime_ps": 140, "percent_of_heat": 1.9}, {"branch": 3, "at": "q = (2/9, 1/9, 1/5)", "equivalent_wavevectors": 16, "frequency_cm-1": 67, "speed_km_per_s": 4.3, "lifetime_ps": 30, "percent_of_heat": 1.9}, {"branch": 3, "at": "q = (1/9, 1/9, 0)", "equivalent_wavevectors": 4, "frequency_cm-1": 40, "speed_km_per_s": 4.6, "lifetime_ps": 70, "percent_of_heat": 1.8}], "heat_capacity_weighted_anharmonic_linewidth_percent_of_frequency": 0.47, "cubic_forces_at_classical_thermal_displacements_percent_of_harmonic": 12, "four_phonon_percent_of_heat_carrying_phonons_scattering": 3, "tunnelling_percent_of_conductivity": 2}, "ground_state": {"method": "r²SCAN", "program": "dft", "energy_above_hull_meV_per_atom": 0, "magnetic_order": "none"}, "notes_on_the_results": {"notes": ["The conductivity would be 3% higher without four-phonon scattering, and 1% lower in the relaxation-time approximation.", "Our own correction for the longest sound waves, which phono3py's mesh samples poorly, gives 10% of the conductivity.", "The grains' walls are taken to scatter every phonon. The conductivity in grains includes 0.22 W/(m K) of tunnelling, which was calculated again with the walls' scattering added to the modes' widths. The values by axis within one grain include tunnelling.", "By the fitted force constants, the lowest optical mode at Γ is 100 cm⁻¹, moving the atoms mostly perpendicular to c, with 42% of its kinetic energy on Sn, 37% on Pt and 15% on Ta; and the lowest mode of the waves that double the cell, at the zone-boundary point q = (0, 0, 1), is 63 cm⁻¹, moving the atoms mostly perpendicular to c, with 34% of its kinetic energy on Ta, 30% on Sn and 26% on Pt. A mode can be low because its atoms are heavy, so these shares needn't show which atom is held most loosely.", "A separate calculation of its harmonic spectrum, by frozen waves, found no imaginary mode at its own wavevectors."]}, "run_times": {"this_property": ["Drawing of randomly displaced supercells: 2 s on 4 vCPUs (AMD EPYC).", "r²SCAN single point, 112 runs: from 11 s (36 atoms, 12 k-points) to 55 s (60 atoms, 16 k-points) on 16 vCPUs (AMD EPYC), summing to 38 min.", "r²SCAN single point, 10 runs (36 atoms, 9 k-points): 35 to 36 s each on 4 vCPUs, summing to 5.9 min.", "r²SCAN DFPT permittivity and Born charges with their ground state (12 atoms, 5×5×5 k-mesh, further k-points of its own for the field's response): 40 s on 16 vCPUs (AMD EPYC).", "phono3py and FourPhonon, phonon Boltzmann transport with three-phonon scattering and randomly sampled four-phonon processes, after a fit of force constants to given forces (12 atoms, 810 three-phonon q-points): 4.1 min on 16 vCPUs (AMD EPYC).", "Together these used 12 vCPU-hours."]}}